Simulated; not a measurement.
{"formula": "SrCaCe2As4", "space_group": "P2/m", "property": "effective masses", "method": {"name": "r²SCAN+rVV10 without spin–orbit coupling or phonons, as the bare bands' conductivity masses, averaged over each edge's carriers at 300 K", "program": "The DFT code and BoltzTraP2 26.3.1"}, "notes": ["A carrier's mass is the harmonic mean over directions.", "The distance to the next band is the least at one k-point, among the states within 0.1 eV of the edge.", "A density-of-states mass gives the effective density of states at 300 K, and can lie under the conductivity mass where a band isn't parabolic.", "Values are capped at 50 mₑ. A heavier mass is only rough, and the interpolation's noise can make it far too light.", "Coordinates of k are in the reciprocal axes of the conventional cell.", "The remaining notes are on the crystal's structure and ground state.", "r²SCAN leaves the 4f electron of trivalent Ce at the Fermi level, which can make an insulator a metal. A partly filled 4f shell has several states in r²SCAN, and a calculation can end in one that is up to 0.1 eV per atom above the lowest."], "caution": "Some of these results are doubtful; see the notes after them.", "structure": {"cell": {"a": 7.357, "b": 4.269, "c": 7.393, "beta": 109.58}, "sites": [["Sr", "1a", 0, 0, 0], ["Ca", "1f", 0, 0.5, 0.5], ["Ce", "1e", 0.5, 0.5, 0], ["Ce", "1g", 0.5, 0, 0.5], ["As", "2m", 0.2709, 0, 0.7534], ["As", "2n", 0.275, 0.5, 0.2618]], "relaxed_in": "r²SCAN+rVV10", "starting_structure": "a calculated one from the Alexandria database"}, "values": {"electron_mass_mₑ": "over 50", "electron_masses_by_direction_mₑ": {"along b": 37, "at 8° from a": "over 50", "at 8° from the normal to the ab plane": "over 50"}, "electron_density_of_states_mass_mₑ": 21, "effective_density_of_conduction_states_at_300_K_per_cm3": 2.5e+21, "conduction_bottom_at": "zone-boundary point k = (0.5, 0, 0)", "distance_to_the_next_conduction_band_eV": 0.03, "hole_mass_mₑ": 1.4, "hole_masses_by_direction_mₑ": {"along b": 1.3, "at 9° from c": 1.3, "at 9° from the normal to the bc plane": 1.5}, "hole_density_of_states_mass_mₑ": 2.1, "effective_density_of_valence_states_at_300_K_per_cm3": 7.9e+19, "valence_top_at": "Γ", "distance_to_the_next_valence_band_eV": 0.0}, "ground_state": {"method": "r²SCAN+rVV10", "program": "dft", "energy_above_hull_meV_per_atom": 9, "magnetic_order": "none"}, "notes_on_the_results": {"notes": ["Electrons, whose edge lies at the zone-boundary point k = (0.5, 0, 0): 36.7 mₑ along b, 65 at 8° from a and 200 at 8° from the normal to the ab plane, with a harmonic mean of 63. Their density-of-states mass, with all bands and valleys, is 21.4 mₑ. At the edge's own wavevector, the next band lies 0.11 eV higher. Among the states within 0.1 eV of the edge, that vertical distance falls to about 0.03 eV.", "Two bands meet at the valence top, to within 5 meV.", "HSE06 puts the conduction bottom at zone-boundary point k = (0.5, 0.5, −0.5), so the electrons' masses may differ from these.", "The conduction band may be cerium's 4f, which r²SCAN misplaces.", "The remaining notes are on the crystal's structure and ground state.", "At its size, the gap in r²SCAN+rVV10 is typically 20 to 40% too narrow, by our tests, and can be under half the real one.", "Its Ce comes out tetravalent, with no moment, which is doubtful in a compound without N, O, F or Cl: in our tests Ce was trivalent in all 30 such compounds that had a gap and a measured structure, though most of their formulas ask for that. So the real crystal, if it exists, may have moments on Ce, and then a narrower gap or none, whatever the method's usual error."], "on_the_method": {"known_error": "We have no test on bands as narrow as its electrons', whose masses depend strongly on the functional, and whose real carriers often hop as small polarons."}}, "run_times": {"this_property": ["r²SCAN+rVV10 single point with band energies, 5 runs (8 atoms, 120 k-points): from 7 s (bands at 302 k-points) to 32 s (bands at 320 k-points) on 16 vCPUs, summing to 86 s.", "BoltzTraP2, band interpolation and Boltzmann transport (8 atoms, 19 bands, 600 irreducible k-points): 10 s on 4 vCPUs (AMD EPYC).", "Together these used 24 vCPU-minutes."]}}